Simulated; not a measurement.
{"step": "SiClN(CH3)2* → N(CH3)2* + SiCl*", "face": "Ti₅Si₃(0001)", "about": "Part of a network of reactions for the thermal atomic layer deposition of Ti5Si3 on itself. The slab was cut from the crystal at rev-vdW-DF2's lattice (a = 7.444, c = 5.105 Å), and is 7.7 Å thick, with its lowest 53% of atoms held and Si and Ti outermost. In rev-vdW-DF2 it had the lowest surface energy of 13 endings of 3 low-index faces that aren't polar, each in its smallest cell, at chemical potentials midway between those of the film's equilibria with its two neighbouring solids. It's a magnet in rev-vdW-DF2, with up to 0.3 μB on an atom, and the learned potentials that proposed its structures take no spin. In rev-vdW-DF2's tests of this slab with Cl, CO and an adatom, a finer k-mesh than the energies' moved an energy of adsorption by up to 0.005 eV (0.2%), and more held layers by 0.08 eV (3.8%), where the percentages are of those energies' mean size. The moments lie in the slab's held underside, and the calculated crystal has none. They vary by a few μB a cell with the method and the k-mesh, at little cost in energy. r²SCAN+rVV10 would make the clean slab a stronger magnet, and 10 meV an atom lower than without spin, but that state isn't used.", "method": "Plane-wave PAW DFT in our DFT code. rev-vdW-DF2 made the structures and vibrations, from starts that learned potentials proposed, and r²SCAN+rVV10, optB88-vdW and RPBE are single points on those structures. optB88-vdW is close kin to rev-vdW-DF2, so their agreement shows little, and RPBE has no dispersion, so it binds large fragments too weakly. A star marks what is adsorbed. Each fragment is alone in its cell on a clean face, where a film that grows is crowded and rough. Energies are electronic, with no zero-point energy unless they say so. The slab is Ti54Si36, with its lowest 48 atoms held, in a cell of 1.44 nm² by 25 Å, with a dipole correction. Its k-mesh is 2×2 shifted for structures and 3×3 shifted for energies, which are extrapolated from a Gaussian smearing of 0.2 eV. Each energy had a search for lower electronic states. rev-vdW-DF2's also tested for a magnet, and the other methods have spin only where it found one. Wavenumbers are with the slab held still, so by the reduced mass the stretch of a bond to one of its atoms is too low, by up to about half where that atom is much the lighter. Reactants and products are each at their lowest found, and apart, from runs that aren't among those timed here. Atoms count as bonded within 1.22 times the sum of their covalent radii plus 0.1 Å, and hollows of different stacking aren't told apart.", "search": "The learned potential PET-MAD began 18 scans and 40 guesses with the bonds half made, and refined the lowest, which it also tried at 24 other places. Another learned potential climbed from 32 copies of the lowest tops. DFT tried 2 of the lowest paths, and a lower one may exist. Moves between sites and conformers are taken to be faster than the step. One calculator jumped between all these structures, which is the likely cause of any warning on its trajectory's energy.", "known_errors": ["Against 15 barriers of small molecules on Ru, Rh, Ir and NiAl, derived from measurements (three are those of functionals that match molecular beams, one of them RPBE), the mean absolute error was 0.41 eV (46% of the mean size) in rev-vdW-DF2, 0.50 (55%) in r²SCAN+rVV10, 0.35 (39%) in optB88-vdW and 0.16 (18%) in RPBE. On average rev-vdW-DF2 put the 7 from the gas 0.56 eV (77%) too low, the 5 splittings on the surface 0.29 eV (31%) too low and the 3 recombinations 0.28 eV (22%) too high. In rev-vdW-DF2, 29 differences between them of over 0.2 eV (0.87 on average) were 58% off, and 86% had the right sign. So rev-vdW-DF2 missed our pass mark (0.2 eV and 25%, with differences under 50% off and 85% right in sign). RPBE met it. Trends between faces are barely tested. No measured case had a halogen, a precursor or a large ligand, or was on Mo or a silicide.", "A random 162 steps were searched again on PET-MAD alone, about three times as hard and from another seed. In rev-vdW-DF2 its top was over 0.1 eV lower (about 14% of a typical barrier) in 24, and that much higher in 11. Only 10 of the lower ones were converged saddles that lead to the products, and those were at most 0.5 eV lower.", "As a test of the program alone, VASP made r²SCAN+rVV10 single points on the same structures for 1099 steps of smaller fragments without spin. Its barriers differed from our DFT code's by a mean 0.004 eV (0.6% of their mean size), and by at most 0.03."], "outcome": "The top is a saddle that was converged on DFT's forces, with a negative curvature along its mode. DFT relaxations from its two sides gave the structures before and after it. Those could stop at 0.05 eV/Å, so either may be a shelf and no true minimum.", "top_above_the_reactants_eV": {"rev-vdW-DF2": 1.24, "r²SCAN+rVV10": 1.41, "optB88-vdW": 1.23, "RPBE": 1.22, "range": "0.19 eV, 15% of their mean size (0.18 eV without RPBE)"}, "reaction_energy_eV": {"rev-vdW-DF2": 0.22, "r²SCAN+rVV10": 0.25, "optB88-vdW": 0.32, "RPBE": 0.49, "range": "0.27 eV, 84% of their mean size (0.10 eV without RPBE)", "signs": "agree"}, "rates": {"about": "By transition-state theory, at kT/h over the highest in free energy of the top and the two sides, with no tunnelling, diffusion or count of equivalent paths. Where two fragments meet, a constant is per site, and is to be multiplied by both coverages. The adsorbate's atoms vibrate harmonically on a rigid slab, with imaginary modes and those under 50 cm⁻¹ raised to that, which understates the entropy of what is loosely bound.", "°C": [200, 300, 400], "forward": {"rev-vdW-DF2_zero_point_change_to_the_top_eV": -0.06, "rev-vdW-DF2_prefactor_over_the_top_at_300_°C_per_s": "4.6e+13", "log10_rate_constant_per_s": {"rev-vdW-DF2": [1.1, 3.4, 5.0], "r²SCAN+rVV10": [-0.7, 1.9, 3.7], "optB88-vdW": [1.2, 3.5, 5.0], "RPBE": [1.3, 3.5, 5.1], "range": [2.0, 1.6, 1.4], "range_without_RPBE": [1.9, 1.6, 1.3]}}, "backward": {"rev-vdW-DF2_zero_point_change_to_the_top_eV": 0.0, "rev-vdW-DF2_prefactor_over_the_top_at_300_°C_per_s": "2.1e+13", "log10_rate_constant_per_s": {"rev-vdW-DF2": [2.4, 4.3, 5.7], "r²SCAN+rVV10": [0.9, 3.1, 4.7], "optB88-vdW": [3.5, 5.3, 6.5], "RPBE": [5.5, 6.9, 7.9], "range": [4.6, 3.8, 3.2], "range_without_RPBE": [2.6, 2.2, 1.8]}}}, "in_rev-vdW-DF2": {"apart": {"SiClN(CH3)2*": "N to 1 Ti; Si to 3 Ti; Cl to 1 Ti", "N(CH3)2*": "C to 1 Ti (×2); H to 1 Ti (×2); N to 3 Ti", "SiCl*": "Si to 1 Si and 3 Ti; Cl to 1 Ti"}, "along_the_path": {"before": {"eV_against_the_top_on_the_structures_mesh": -1.24, "parting_N5–Si10_Å": 1.85, "bonded": "N to 1 Ti; Si to 3 Ti; Cl to 1 Ti"}, "top": {"eV_against_the_top_on_the_structures_mesh": 0.0, "parting_N5–Si10_Å": 3.46, "bonded": "N to 1 Si and 1 Ti; Si to 1 Si and 3 Ti; Cl to 1 Ti"}, "after": {"eV_against_the_top_on_the_structures_mesh": -0.14, "parting_N5–Si10_Å": 3.67, "bonded": "N to 1 Si and 1 Ti; Si to 1 Si and 3 Ti; Cl to 1 Ti"}}, "at_the_top": {"bonds_to_the_slab_Å": {"N5–Ti(s)": [2.04], "N5–Si(s)": [2.3], "Si10–Ti(s)": [2.4, 2.61, 2.85], "Si10–Si(s)": [2.89], "Cl11–Ti(s)": [2.58]}, "own_bonds_Å": {"C1–N5": 1.47, "N5–C6": 1.47, "Si10–Cl11": 2.17}, "bader_charge_e": -1.26, "bader_charges_e": {"C1": 0.3, "N5": -1.16, "C6": 0.3, "Si10": -0.03, "Cl11": -0.72}, "work_function_eV": {"clean": 4.54, "with_it": 4.37}, "d_band_centre_of_the_bonded_atoms_when_clean_eV": 0.95, "moment_of_the_cell_μB": {"clean": 2.07, "with_it": 1.85}, "largest_move_of_a_slab_atom_Å": 0.31, "wavenumbers_cm-1": "118i 79 83 89 112 134 146 182 191 231 247 271 283 437 502 898 1010 1060 1094 1099 1199 1377 1399 1415 1422 1432 1441 2885 2887 2932 2937 3021 3023", "structure_Å": "C1 0.00 0.00 2.67; H2 -0.09 0.82 3.41; H3 0.07 -0.95 3.23; H4 -0.91 -0.02 2.06; N5 1.19 0.20 1.84; C6 2.39 0.00 2.67; H7 3.30 0.00 2.06; H8 2.47 0.80 3.43; H9 2.32 -0.97 3.21; Si10 1.00 3.65 1.67; Cl11 2.96 4.11 2.48; Ti(s) 1.19 1.27 0.11; Si(s) 1.19 -1.38 0.18; Ti(s) -0.46 4.04 -0.20; Ti(s) 2.89 4.04 -0.09; Si(s) 1.17 6.00 -0.01"}}, "doubts": ["Some of these results are doubtful; see the notes after them."], "notes_on_the_results": {"doubts": ["SiClN(CH3)2* has no spin in r²SCAN+rVV10, which would make the slab a stronger magnet. Its energy includes rev-vdW-DF2's change with spin less the clean slab's, of -0.01 eV.", "SiClN(CH3)2* had the program's warning on its electronic state: unconfirmed state.", "N(CH3)2* has no spin in r²SCAN+rVV10, which would make the slab a stronger magnet. Its energy includes rev-vdW-DF2's change with spin less the clean slab's, of -0.04 eV.", "N(CH3)2* had the program's warning on its electronic state: unconfirmed state.", "SiCl* has no spin in r²SCAN+rVV10, which would make the slab a stronger magnet. Its energy includes rev-vdW-DF2's change with spin less the clean slab's, of -0.01 eV.", "SiCl* had the program's warning on its electronic state: unconfirmed state.", "The top has no spin in r²SCAN+rVV10, which would make the slab a stronger magnet. Its energy includes rev-vdW-DF2's change with spin less the clean slab's, of -0.01 eV.", "The top had the program's warning on its electronic state: unconfirmed state."]}, "run_times": ["a search for a fragment's poses with the learned potential PET-MAD (101 atoms): 993 s on 16 vCPUs (AMD EPYC).", "a search for a step's saddles with the learned potential PET-MAD (101 atoms): 1,581 s on 16 vCPUs (AMD EPYC).", "rev-vdW-DF2 search for a saddle and its ends in our DFT code, with the learned potential PET-MAD choosing the steps, 2 runs (101 atoms): 2,489 to 7,002 s each on 16 vCPUs (AMD EPYC, Intel Xeon).", "rev-vdW-DF2 relaxation of a slab in our DFT code (90 atoms): 360 s on 16 vCPUs (AMD EPYC).", "rev-vdW-DF2 single point on a slab in our DFT code, with a search for lower electronic states, 4 runs (90 to 101 atoms): 38 to 9,352 s each on 16 vCPUs (AMD EPYC, Intel Xeon).", "r²SCAN+rVV10 single point on a slab in our DFT code, with a search for lower electronic states, 2 runs (90 to 101 atoms): 334 to 706 s each on 16 vCPUs (Intel Xeon).", "optB88-vdW single point on a slab in our DFT code, with a search for lower electronic states (90 atoms): 889 s on 16 vCPUs (AMD EPYC).", "RPBE single point on a slab in our DFT code, with a search for lower electronic states (90 atoms): 1,175 s on 16 vCPUs (AMD EPYC).", "searches for saddles and their ends with a learned potential, and not DFT (101 atoms): 22 s on one shared H100.", "rev-vdW-DF2 single point on a slab in our DFT code, with a search for lower electronic states (101 atoms): 2,114 s on 32 vCPUs (AMD EPYC).", "optB88-vdW single point on a slab in our DFT code, with a search for lower electronic states (101 atoms): 3,777 s on 32 vCPUs (AMD EPYC).", "RPBE single point on a slab in our DFT code, with a search for lower electronic states (101 atoms): 855 s on 32 vCPUs (AMD EPYC).", "rev-vdW-DF2 force constants of an adsorbate by finite differences in our DFT code, 2 runs (101 atoms): 1,579 to 2,043 s each on 16 vCPUs (AMD EPYC)."]}